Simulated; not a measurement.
{"formula": "CuGe2As3", "space_group": "Imm2", "property": "surface energy and work function", "of": {"face": "(0 1 0)", "termination": "GeAs, with CuAs at 1.91 Å beneath it as cut"}, "method": {"name": "r²SCAN on a slab", "program": "dft", "known_error": "In our r²SCAN tests, work functions were 0.2 eV too low on average and up to 0.7 (37 faces of 16 crystals), and five elements' mean surface energies within 21% of measurement; compounds' are untested."}, "notes": ["The surface stress is rough: in our test on one face of a metal, it went from 0.8 to 1.9 N/m with the mesh and the thickness.", "The cut breaks 9.0 Ge–As (2.46 Å) bonds per nm², for the two new faces together.", "The slab is bare and stoichiometric. A learned potential (PET-OMat) chose its cut and starting positions, from which r²SCAN relaxed it. A reconstruction may have been missed, and no other thickness was tried."], "values": {"surface_energy_J_per_m2": 0.75, "work_function_eV": 4.71, "tensile_surface_stress_averaged_over_directions_N_per_m": 2.3, "outer_atoms_move_out_from_slab_middle_A": {"As": 0.4, "Ge": -0.51}}, "structure": {"cell": {"a": 3.97, "b": 11.835, "c": 5.62}, "sites": [["Cu", "2a", 0, 0, 0], ["Ge", "4d", 0, 0.3362, 0.0214], ["As", "2b", 0, 0.5, 0.2801], ["As", "4d", 0, 0.1598, 0.2534]], "relaxed_in": "r²SCAN", "starting_structure": "a calculated one from the Alexandria database", "slab": {"atoms": 18, "thickness_A": 17.8, "surface_cell": {"a": 3.97, "b": 5.62, "gamma": 90.0}}}, "ground_state": {"method": "r²SCAN", "program": "dft", "energy_above_hull_meV_per_atom": 6, "magnetic_order": "none"}, "notes_on_the_results": {"notes": ["The remaining notes are on the crystal's structure and ground state.", "The crystal lies 6 meV per atom above another structure of this formula, one from Alexandria in space group Cc."]}, "run_times": {"this_property": ["The learned potential PET-OMat, first guess at the structure, which DFT may not use (6 atoms): 9 s on 4 vCPUs (Intel Xeon).", "The learned potential PET-OMat, screening and relaxations of candidate slabs, 3 runs (at most 112 atoms): from 49 s (1 face) to 5.4 min (14 faces) on 16 vCPUs (AMD EPYC), summing to 7.0 min.", "r²SCAN relaxation in a fixed cell, 4 runs (cell with vacuum): from 28 s (18 atoms, 70 k-points, 5 steps) to 88 s (36 atoms, 30 k-points, 6 steps) on 16 vCPUs, summing to 4.2 min.", "r²SCAN single point, 6 runs: from 30 s (18 atoms, 140 k-points, cell with vacuum) to 73 s (36 atoms, 70 k-points, cell with vacuum) on 16 vCPUs (AMD EPYC), summing to 4.7 min.", "r²SCAN single point, 2 runs (6 atoms): 85 s (1,280 k-points) and 2.1 min (1,456 k-points) on 4 vCPUs (AMD EPYC).", "Together these used 4.5 vCPU-hours.", "These runs were for 4 cuts of its faces together."]}}